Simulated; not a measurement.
{"formula": "Mn2Ni5Ga", "space_group": "I4/mmm", "property": "altermagnetism and spin splitting", "method": {"name": "r²SCAN", "program": "dft", "known_error": "Its classing of a given order agreed with a second analysis for all 137 antiferromagnets in our tests, so it is as sure as the calculated order and structure."}, "notes": ["The remaining notes are on the crystal's structure and ground state.", "r²SCAN can give a metal moments that are too large, or that the real one lacks, and can choose the wrong order."], "structure": {"cell": {"a": 3.657, "c": 13.715}, "sites": [["Mn", "4e", 0, 0, 0.251], ["Ni", "2a", 0, 0, 0], ["Ni", "8g", 0, 0.5, 0.1219], ["Ga", "2b", 0, 0, 0.5]], "relaxed_in": "r²SCAN", "starting_structure": "a calculated one from the Alexandria database"}, "values": {"is_altermagnet": false, "largest_spin_moment_within_a_sphere_μB": 3.55}, "ground_state": {"method": "r²SCAN", "program": "dft", "energy_above_hull_meV_per_atom": 35, "magnetic_order": "antiferromagnetic"}, "notes_on_the_results": {"notes": ["In the calculated order, spins are opposed in all of the Mn–Mn pairs at 2.59 Å and in all of the Mn–Ni1 pairs at 3.44 Å. An element's sites are numbered as they come in the structure. The real crystal's pattern can be another.", "It isn't an altermagnet, since a translation takes one spin's atoms to the other's, which makes the two spins' bands the same at every k-point. None of the orders that were searched is one."]}}